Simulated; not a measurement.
{"formula": "Mg2TiO4", "space_group": "Fd-3m", "property": "point defect", "of": {"defect": "interstitial Ti"}, "method": {"name": "r²SCAN supercell at one k-point, searched from several starting structures in PBEsol, relaxed in VASP, given its energies by single points in our DFT code, corrected for its size, and set against HSE06's band edges", "program": "VASP 6.6.1 for the supercells' structures, with our DFT code for their energies, our DFT code for the band edges and the permittivity, our DFT code for the search for higher spins, and pydefect 0.10.1 for the correction", "known_error": "This sort of defect wasn't checked systematically, but donors' levels deeper than 0.1 eV were 0.4 eV from measured ones on average, and anion vacancies' 0.6 eV; formation energies were 0.5 eV off for Schottky and Frenkel pairs, nearly all in halides, and a like calculation of neutral oxygen vacancies was 0.8 eV off. All those tests but the oxygen vacancies' had VASP's energies for the supercells, and not our DFT code's. For those energies the cells weren't relaxed again in our DFT code, which would usually change the energies only slightly. A capture's relaxation and emission peak are more sensitive to that."}, "notes": ["Where Ti has a partly filled d or f shell, its levels are less sure, since r²SCAN misplaces such a shell.", "The remaining notes are on the crystal's structure and ground state.", "In a wide-gap oxide of Ti, V, Nb, Ta, Mo or W, the gap in r²SCAN is typically 0 to 15% below the measured edge of absorption, by our tests."], "caution": "Some of these results are doubtful; see the notes after them.", "values": {"host_band_gap_eV": 6.3, "stable_charges": [4, 3, 2, 1, 0, -1], "transition_levels": [{"charges": "+4/+3", "above_valence_band_eV": 2.82, "below_conduction_band_eV": 3.48}, {"charges": "+3/+2", "above_valence_band_eV": 3.11, "below_conduction_band_eV": 3.19}, {"charges": "+2/+1", "above_valence_band_eV": 4.54, "below_conduction_band_eV": 1.76}, {"charges": "+1/0", "above_valence_band_eV": 4.86, "below_conduction_band_eV": 1.44}, {"charges": "0/-1", "above_valence_band_eV": 5.49, "below_conduction_band_eV": 0.81}], "formation_energy_with_fermi_level_at_valence_band_top_eV": {"+4": -11.63, "+3": -8.81, "+2": -5.7, "+1": -1.17, "0": 3.69, "-1": 9.18}, "formation_energy_with_fermi_level_in_mid_gap_eV": 0.6, "growth_for_these_energies": {"favours_the_defect": "most", "chemical_potentials_from_elements_at_0_K_eV": {"Ti": -0.96}, "in_equilibrium_with": ["solid MgO from the Materials Project", "solid MgTiO₃ from the Materials Project", "solid TiO from the Materials Project"]}, "opposite_growth": {"chemical_potentials_from_elements_at_0_K_eV": {"Ti": -8.06}, "in_equilibrium_with": ["O₂ gas at 1000 K and 1 bar", "solid MgO from the Materials Project", "solid MgTiO₃ from the Materials Project"], "adds_to_formation_energy_eV": 7.1}, "unpaired_electrons": {"+4": 0, "+3": 1, "+2": 0, "+1": 1, "0": 2, "-1": 1}, "capture_of_a_carrier": {"charge_before": 3, "captures": "electron", "zero_phonon_line_eV": 3.19, "relaxation_energy_eV": 1.17, "mean_phonon_energy_meV": null, "huang_rhys_factor": null, "classical_barrier_to_nonradiative_capture_eV": null, "emission_peak_if_radiative_eV": 2.03, "emission_width_at_300_K_eV": 0.63}}, "structure": {"origin_choice": 2, "cell": {"a": 8.378}, "sites": [["Mg", "16c", 0, 0, 0], ["Ti", "8b", 0.375, 0.375, 0.375], ["O", "32e", 0.2482, 0.2482, 0.2482]], "relaxed_in": "r²SCAN", "starting_structure": "a calculated one from the Open Quantum Materials Database"}, "ground_state": {"method": "r²SCAN", "program": "our DFT code", "energy_above_hull_meV_per_atom": 0, "magnetic_order": "none"}, "notes_on_the_results": {"notes": ["Charges from +5 to −2 were calculated, in a supercell of 84 atoms whose images lie 10.3 Å apart. There, at one mean-value k-point, away from Γ, VASP relaxed 22 defect structures with PBEsol, and then, with r²SCAN, the best at each charge that the defect held. A relaxation stops, often at its first step in the second functional, once it is predicted to gain under 4 meV more in the first or 8 meV in the second, and that gain is counted. One that runs out of steps may have up to 50 meV left. The size correction (after Kumagai and Oba) uses a static permittivity of 9.6.", "Aligned by the mean electrostatic potential, HSE06's valence-band top lies 0.76 eV below r²SCAN's, and its conduction-band bottom 0.56 eV above r²SCAN's, whose gap is 4.97 eV with the supercell's settings. Unless it is said below, a deep level stays put while those edges move, so its depth changes by that edge's shift.", "The formation energies and levels are from single points in our DFT code with r²SCAN, at the same k-point, on the structures that VASP relaxed: the perfect cell's and the defect's at charges of +4, +3, +2, +1, 0, −1 and −2. The elements' energies are our DFT code's too, as the chemical potentials are. The structures, the spins, the orbitals that decide which states count and the relaxation that follows a capture are VASP's. So are r²SCAN's own gap and band edges above, and the energy by which the perfect crystal traps a carrier, which therefore compares only roughly with the energies here.", "At a charge of +4, it has 4 O at 1.79 to 2.01 Å, and 2 Ti atoms have moved 1.3 Å away from it. At a charge of +3, with one unpaired electron and 87% of the atoms' spin on three Ti, it has 6 O at 1.84 to 2.23 Å, and 2 Ti atoms have moved 1.3 Å away from it. At a charge of +2, it has 3 O at 1.81 to 1.98 Å, and one Ti atom has moved 1.4 Å away from it. At a charge of +1, with one unpaired electron and 68% of the atoms' spin on two Ti, it has 4 O at 1.86 to 2.27 Å, and one Ti atom has moved 1.4 Å away from it. At a charge of 0, with two unpaired electrons and 88% of the atoms' spin on two Ti, it has 5 O at 1.85 to 2.23 Å, and one Ti atom has moved 1.4 Å away from it.", "From its element at 0 K, whatever else that would form, it costs 0.96 eV less.", "Where a closed shell's last filled and first empty orbitals lay close in energy and were at least partly localised, our DFT code relaxed it in r²SCAN both without spin and as a triplet. For the charge of 0, where they lay 0.32 eV apart, the triplet was then relaxed in VASP too, and there it lies 0.41 eV lower than the closed shell, and so takes its place. No state with opposed spins and no net moment was sought.", "At a charge of +3 the defect can capture an electron from the conduction-band bottom, which frees 3.19 eV. The atoms then move, and give 1.17 eV to phonons, so the emission peaks at 2.03 eV. Of that relaxation, 0.16 eV is the correction for the cell's size, mostly for the ions' polarisation beyond it. The motion and its forces are only those within the cell. By the forces that set off that motion, the phonons' mean energy is 41 meV, and so the Huang–Rhys factor is 29. That makes the band 0.51 eV wide at half its height in the cold, and 0.63 eV at 300 K. The two states' parabolas cross 0.88 eV up, which is the classical barrier to capture without light. Any error in HSE06's gap passes into these energies. The atoms' path between the two charges isn't known, so the phonons' energy, the Huang–Rhys factor and the barrier can't be trusted. This isn't the light of a transition within Ti's own d or f shells, which wasn't calculated. The electron is taken from its band's edge, though by this method it first traps itself in this crystal, by 1.04 eV, which would lower the zero-phonon line by as much. In our tests in GaN, this method's emission peaks were 0.15 to 0.9 eV too low.", "With the Fermi level at the valence-band top, the formation energy is 17.34 eV at a charge of −2. By these runs that charge is never stable, and in a larger cell the defect may not keep it.", "O₂ is taken as no richer than at 1000 K and 1 bar, and all else is at 0 K. With the Fermi level less than 2.94 eV above the valence-band top its energy is below zero, so it would form until it had pushed the Fermi level back.", "The size correction reaches 3.2 eV, so the energy at a charge of +4 and +3 is less sure. By this method, the last electron at a charge of −1 is bound hardly more deeply, if at all, than one that traps itself in the perfect crystal, which gains 1.04 eV with its self-interaction avoided. So it may belong or pass to the host, and that charge may not be stable. Its structure at a charge of −1 isn't described here, and may differ by bonds that are broken or made. Each charge's spin was chosen at a k-point that splits degenerate levels, and in PBEsol unless another came close there or a triplet was run as above, so a higher one may be the true one. Only its likeliest places were calculated, so a lower one may have been missed. Only the nearest neighbours are listed, so longer bonds may be left out. In such a compound of Ti, HSE06's gap may be too wide as well as too narrow, and the levels' depths err with it. The edges' error also passes into the formation energies of charged states, and of those with a shallow or localised carrier."]}, "run_times": {"this_property": ["Our DFT code, r²SCAN single point (14 atoms, 4×4×4 k-mesh): 5 s on 4 vCPUs (AMD EPYC).", "Our DFT code, HSE06 single point with band energies (14 atoms, 4×4×4 k-mesh, bands at 1 k-point): 31 s on 16 vCPUs (AMD EPYC).", "Our DFT code, r²SCAN single point with band energies (14 atoms, 5×5×5 k-mesh, bands at 4 k-points): 9 s on 4 vCPUs (AMD EPYC).", "Our DFT code, r²SCAN DFPT Γ-point phonons, permittivity and Born charges with their ground state (14 atoms, 4×4×4 k-mesh, further k-points of its own for the field's response): 22 s on 16 vCPUs (AMD EPYC).", "pydefect, finite-size charge corrections, 26 runs: 1 to 3 s each on 4 vCPUs (AMD EPYC), summing to 64 s.", "Our DFT code, r²SCAN relaxation of a supercell's atoms, to compare its spins, 2 runs (85 atoms, 1 k-point): 2.6 min (2 steps) and 26 min (spin-polarised, 10 steps) on 4 vCPUs (Intel Xeon).", "Our DFT code, r²SCAN single point, 8 runs (1 k-point): from 24 s (84 atoms) to 2.7 min (85 atoms, spin-polarised) on 4 vCPUs (Intel Xeon), summing to 7.0 min.", "Its runs, timed or not, include those on the perfect crystal, and any on an element, but not those behind its hull of competing phases."]}}